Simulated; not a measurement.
{"formula": "ZrTiRh", "space_group": "P4/nmm", "property": "orbital make-up of the electronic states", "method": {"name": "r²SCAN, with Löwdin's projections of the states", "program": "our DFT code", "known_error": "In our tests on 61 crystals, our DFT code and VASP agreed within 0.05 eV on a centre and 1 point on a share nine times in ten, but another choice of orbitals often changes a share by 10 to 60% of itself, and typically moves a centre by 0.1 eV, or by 0.3 for an early metal's d and 0.7 for a metal's p."}, "notes": ["Our DFT code projects the states on free atoms' orbitals, made orthogonal by Löwdin's method, and our own script averages over energy, so counts and shares are approximate.", "A shell's centre is the mean energy of the middle 80% of its filled states, over all its element's atoms, and its marks are the means around their 10% and 90% points. Its count includes its share of the bonds, so a formally empty shell has one too.", "Energies are from the Fermi level, and states are counted down to −12 eV, or −17 for Zr 4d and Ti 3d. A shell may have gaps between its marks, so its centre is a mean and needn't be a level. Weight in a distant band can pull a mark far out, and the centre too.", "Densities of states are of both spins, and are converged to about 5%, except beside narrow peaks and in dips. Those at the Fermi level are averaged over about 0.1 eV, so beside a steep edge they take in its tail.", "The rest of the states lies in shells that aren't named, such as most elements' outer s, or in no orbital, as between the atoms. Most metals' empty p shells aren't projected on, so their neighbours' counts and shares take in part of that weight."], "values": {"filled_shells": {"Zr 4d": {"electrons_per_atom": 3.1, "centre_eV": -1.84, "lower_mark_eV": -4.0, "upper_mark_eV": -0.4}, "Ti 3d": {"electrons_per_atom": 2.8, "centre_eV": -1.67, "lower_mark_eV": -3.9, "upper_mark_eV": -0.4}, "Rh 4d": {"electrons_per_atom": 8.3, "centre_eV": -3.24, "lower_mark_eV": -4.3, "upper_mark_eV": -1.7}}, "states_at_the_fermi_level_per_eV_per_atom": 0.6, "mean_states_per_eV_per_atom_in_ranges_from_the_fermi_level": {"−1.5 to 0 eV": 0.96, "−0.3 to 0 eV": 0.65, "0 to 0.3 eV": 0.7, "0 to 1.5 eV": 1.13}, "shares_at_the_fermi_level_percent": {"Ti 3d": 33, "Zr 4d": 27, "Rh 4d": 23, "the rest": 16}, "states_at_the_fermi_level_per_eV_per_atom_of_its_element": {"Zr 4d": 0.49, "Ti 3d": 0.6, "Rh 4d": 0.42}}, "structure": {"origin_choice": 2, "cell": {"a": 3.154, "c": 10.402}, "sites": [["Zr", "2c", 0.25, 0.25, 0.1039], ["Ti", "2c", 0.25, 0.25, 0.4181], ["Rh", "2c", 0.25, 0.25, 0.7245]], "relaxed_in": "r²SCAN", "starting_structure": "a calculated one from the Open Quantum Materials Database"}, "ground_state": {"method": "r²SCAN", "program": "our DFT code", "energy_above_hull_meV_per_atom": 75, "magnetic_order": "none"}, "notes_on_the_results": {"notes": ["Within 1.5 eV of the Fermi level the density of states, per eV and atom and averaged over about 0.1 eV, is highest (1.96) at −0.70 eV. It stays above half of that from −0.88 to −0.43 eV. Within 1.5 eV of the Fermi level it is lowest (0.52) at the lower end of that range.", "The remaining notes are on the crystal's structure and ground state.", "The crystal lies 75 meV per atom above another structure of this formula, one from Alexandria in space group Imma."]}, "run_times": {"this_property": ["Our DFT code, r²SCAN single point with density of states (6 atoms, 484 k-points, 3,087-point k-mesh for the density of states): 30 s on 4 vCPUs (AMD EPYC)."]}}